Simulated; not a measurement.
{"material": "ZrOs on AlGaN₂(0001)", "family": "contacts to nitride semiconductors", "design": {"semiconductor": "AlGaN2", "face": "(0001)", "contact": "ZrOs"}, "name": "ZrOs on AlGaN₂(0001)", "semiconductor": "AlGaN2", "semiconductor_face": "(0001)", "contact": "ZrOs", "contact_structure": "relaxed from COD 1523503", "contact_space_group": "Pm-3m", "spin": "none, so any magnetic order is left out", "terminating_element": null, "segregated_element": null, "method": "Periodic cells of alternating semiconductor and contact, each with two interfaces and its own orientation of the contact, which takes the strain. The learned potential PET-MAD chose each cell's endings and arrangement. Our DFT code then relaxed all but the semiconductor's middle in r²SCAN (PAW, 480 eV). A barrier joins r²SCAN's Fermi level to the bulk's HSE06 band edges through the electrostatic potential in that middle, with spin–orbit coupling in the valence edge. It is the named face's, and the interface energy is the mean of that face's and the opposite one's. The interface energy is against the bulk semiconductor and the strained contact, whose strain energy is the learned potential's, at the chemical potentials given, which are in the middle of any range that is left free, and against the pure element for any added atoms. That with no reservoir has each cell at the potentials that favour it least, of those that the two crystals allow with the difference between the two mixed elements held as given. A relaxation has settled once its forces are under 0.12 eV/Å and the next step promises under 0.03 eV, or once they are under 0.35 eV/Å and two steps have gained under 0.03 eV.", "check_against_measurements": {"summary": "This method failed its comparison with measurements on such contacts. Against published electron barriers of 13 contacts on GaN and AlN, it was 1.16 eV off (root mean square), though studies of n-type and p-type layers differ by more than that among themselves. Within one study, the difference between two contacts was 1.00 eV off, which is worse than the 0.42 eV of predicting none. AlGaN₂, BN, most compounds and interface energies are unchecked. That comparison came before the search was made to favour stoichiometric faces, and a rerun of most of its cases was still worse than predicting none. The calculated gaps of GaN and AlN are 3.15 and 5.61 eV, against a measured 3.43 (Liu et al., MRS Proceedings) and 6.02 (Physical Review B 82, 075208, 2010). So these values are this method's, and aren't known to be a real contact's.", "properties": {}}, "notes": ["across this face the ordered alloy is a stack of pure planes, and each face is tried with only three of its four endings, so which parent compound's layer the contact meets, and a surplus of up to a plane, needn't be a preference", "on this polar face the barrier is rough, as the potential's slope in the semiconductor's middle is followed in a straight line to the face", "every interface is clean and at 0 K; the search lets the outer 3 to 4 Å of each crystal mix, which for a reactive metal can take up most or all of the contact, as that may be only 11 Å thick", "the search is short and can miss the lowest arrangement, and the barriers have no image lowering or band bending", "the k-mesh is shifted to leave out the zone's centre, so states at a band's very edge aren't sampled; a negative barrier means that the Fermi level lies in the band, and its size is rough", "VASP supplied the band edges' small steps from the k-mesh to the true extrema, and the spin–orbit shift", "the two mixed elements' chemical potentials differ as the energies of formation of AlN and GaN do, or as nearly as the contact allows", "in choosing the cells, any more or less N than a stoichiometric face has was priced at whichever end of the semiconductor's range of chemical potentials favours it least", "AlGaN₂ is an ordered crystal, which stands for the alloy with equal parts", "the search could add or remove outer atoms, so the element that meets the contact needn't be the one that usually ends this face"], "caution": "Some of these results are doubtful; see the notes after them.", "electron_barrier_eV": 1.39, "hole_barrier_eV": 2.79, "hse06_band_gap_eV": 4.18, "interface_energy_J_per_m2": 1.12, "interface_energy_with_no_reservoir_J_per_m2": 1.55, "values_are": "means over the cells", "cells_without_a_result": 0, "barrier_standard_error_eV": 0.27, "barrier_standard_error_is": "from the 0.27 eV by which such a contact's cells usually scatter", "chemical_potentials_against_the_elements_eV": {"Al": -2.6, "Ga": -0.65, "N": -0.65, "Zr": -0.63, "Os": -0.63}, "cells": [{"contact_face": "(111)", "contact_strains_percent": [3.8, 3.8], "area_angstrom2": 60.0, "formula": "Al28Ga35N64Os21Zr25", "electron_barrier_eV": 1.39, "hole_barrier_eV": 2.79, "interface_energy_J_per_m2": 1.12, "rough_electron_barrier_at_the_opposite_face_eV": 1.82, "k_mesh": [4, 4, 1], "largest_force_eV_per_angstrom": 0.094, "relaxation_settled": true, "thickest_mixed_layer_angstrom": 2.1, "contact_atoms": 46, "contact_atoms_over_3.6_angstrom_from_the_semiconductors": 27, "structure_from_the_learned_potential": {"lattice_angstrom": [[-1.573, 8.172, 0.0], [-6.291, -5.448, 0.0], [-0.026, 4.689, 38.088]], "species": ["Os", "Os", "Os", "Zr", "Zr", "Zr", "Os", "Os", "Os", "N", "Zr", "Zr", "Zr", "Zr", "N", "N", "N", "N", "N", "N", "N", "Ga", "Ga", "Ga", "Ga", "Ga", "Ga", "Ga", "N", "N", "N", "N", "N", "N", "N", "Al", "Al", "Al", "Al", "Al", "Al", "Al", "N", "N", "N", "N", "N", "N", "N", "Ga", "Ga", "Ga", "Ga", "Ga", "Ga", "Ga", "N", "N", "N", "N", "N", "N", "N", "Al", "Al", "Al", "Al", "Al", "Al", "Al", "N", "N", "N", "N", "N", "N", "N", "Ga", "Ga", "Ga", "Ga", "Ga", "Ga", "Ga", "N", "N", "N", "N", "N", "N", "N", "Al", "Al", "Al", "Al", "Al", "Al", "Al", "N", "N", "N", "N", "N", "N", "N", "Ga", "Ga", "Ga", "Ga", "Ga", "Ga", "Ga", "Al", "N", "N", "N", "N", "N", "N", "N", "Al", "Al", "Al", "Al", "Al", "Al", "Ga", "N", "N", "N", "N", "N", "N", "Ga", "Ga", "N", "Zr", "Ga", "Ga", "Zr", "Zr", "Ga", "Ga", "Os", "Os", "Os", "Zr", "Zr", "Zr", "Os", "Os", "Os", "Zr", "Zr", "Zr", "Os", "Os", "Os", "Zr", "Zr", "Zr", "Os", "Os", "Os", "Zr", "Zr", "Zr", "Os", "Os", "Os", "Zr", "Zr", "Zr"], "cartesian_positions_angstrom": [[-2.442, -0.305, -15.636], [-5.549, 3.28, -15.625], [-0.83, 4.178, -15.605], [-1.382, 6.945, -14.741], [-4.468, -2.182, -14.707], [-2.838, 2.488, -14.607], [-6.527, -4.093, -13.896], [-3.513, 5.271, -13.884], [-5.272, 0.418, -13.866], [-3.93, 1.616, -12.996], [-2.676, -0.048, -12.767], [-5.292, 3.231, -12.715], [-6.359, -2.162, -12.222], [-1.59, 6.319, -11.838], [-4.818, -2.715, -10.68], [-3.106, -0.01, -10.57], [-4.759, 2.816, -10.564], [-1.488, 2.73, -10.571], [-6.378, -0.034, -10.561], [-1.557, 8.029, -10.52], [-3.07, 5.491, -10.472], [-3.145, 1.866, -10.026], [-4.728, 4.634, -9.933], [-4.715, -0.885, -9.937], [-6.286, -3.756, -9.846], [-6.197, 1.823, -9.776], [-1.626, -0.887, -9.716], [-1.598, 4.447, -9.704], [-3.144, 1.828, -7.988], [-4.724, -0.905, -7.965], [-4.724, 4.569, -7.954], [-6.283, -3.664, -7.912], [-6.272, 1.804, -7.871], [-1.579, -0.897, -7.826], [-1.577, 4.522, -7.819], [-4.691, 2.745, -7.341], [-4.718, -2.717, -7.338], [-3.171, 0.03, -7.327], [-1.581, 2.686, -7.308], [-6.277, -0.014, -7.292], [-3.165, 5.446, -7.281], [-7.849, 2.714, -7.274], [-4.721, -2.72, -5.453], [-6.286, -0.003, -5.424], [-3.158, 0.009, -5.446], [-4.712, 2.733, -5.455], [0.006, -0.002, -5.412], [-1.574, 2.71, -5.434], [-3.153, 5.447, -5.416], [-6.287, -3.629, -4.749], [-1.574, 4.534, -4.753], [-4.716, -0.91, -4.749], [-6.279, 1.816, -4.751], [-1.581, -0.902, -4.752], [-3.151, 1.819, -4.75], [-4.726, 4.541, -4.751], [-6.291, -3.632, -2.798], [-1.573, 4.54, -2.798], [-4.718, -0.908, -2.798], [-6.291, 1.816, -2.798], [-1.573, -0.908, -2.798], [-3.145, 1.816, -2.798], [-4.718, 4.54, -2.798], [-4.718, -2.724, -2.226], [-6.291, 0.0, -2.226], [-3.145, 0.0, -2.226], [-4.718, 2.724, -2.226], [0.0, 0.0, -2.226], [-1.573, 2.724, -2.226], [-3.145, 5.448, -2.226], [-4.718, -2.724, -0.334], [-6.291, 0.0, -0.334], [-3.145, 0.0, -0.334], [-4.718, 2.724, -0.334], [0.0, 0.0, -0.334], [-1.573, 2.724, -0.334], [-3.145, 5.448, -0.334], [-6.291, -3.632, 0.334], [-1.573, 4.54, 0.334], [-4.718, -0.908, 0.334], [-6.291, 1.816, 0.334], [-1.573, -0.908, 0.334], [-3.145, 1.816, 0.334], [-4.718, 4.54, 0.334], [-6.291, -3.632, 2.3], [-1.573, 4.54, 2.3], [-4.718, -0.908, 2.3], [-6.291, 1.816, 2.3], [-1.573, -0.908, 2.3], [-3.145, 1.816, 2.3], [-4.718, 4.54, 2.3], [-4.718, -2.724, 2.872], [-6.291, 0.0, 2.872], [-3.145, 0.0, 2.872], [-4.718, 2.724, 2.872], [0.0, 0.0, 2.872], [-1.573, 2.724, 2.872], [-3.145, 5.448, 2.872], [-4.715, -2.726, 4.772], [-6.288, 0.009, 4.774], [-3.145, 0.008, 4.781], [-4.724, 2.725, 4.768], [0.011, -0.006, 4.773], [-1.579, 2.722, 4.771], [-3.16, 5.444, 4.776], [-6.291, -3.633, 5.408], [-1.574, 4.544, 5.401], [-4.72, -0.911, 5.414], [-6.278, 1.822, 5.448], [-1.565, -0.907, 5.409], [-3.16, 1.831, 5.43], [-4.728, 4.526, 5.44], [-4.719, 2.719, 8.104], [-4.718, -0.912, 7.396], [-4.734, 4.509, 7.432], [-3.169, 1.842, 7.417], [-6.29, -3.629, 7.371], [-1.553, -0.905, 7.387], [-1.576, 4.546, 7.361], [-6.264, 1.82, 7.445], [-6.304, -0.009, 7.935], [0.026, 0.02, 7.948], [-3.139, 0.013, 7.884], [-4.728, -2.73, 7.951], [-3.156, 5.433, 7.908], [-1.568, 2.734, 7.906], [-6.469, 1.724, 10.766], [-3.089, 0.025, 9.763], [-6.36, -0.036, 9.84], [0.045, 0.046, 9.854], [-4.758, -2.723, 9.852], [-3.212, 5.438, 9.79], [-1.536, 2.732, 9.778], [-1.531, -0.892, 10.392], [-6.334, -3.629, 10.643], [-4.71, 2.687, 10.182], [-1.688, 4.521, 10.848], [-2.902, 1.722, 10.65], [-4.785, 4.689, 10.731], [-4.675, -0.848, 10.767], [-4.574, 2.6, 12.554], [-1.468, -1.203, 12.772], [-6.113, -2.054, 12.851], [-1.955, 1.776, 13.216], [-3.521, -2.946, 13.33], [-6.551, 0.662, 13.272], [-2.393, 4.363, 14.19], [-5.646, -4.716, 14.108], [-4.027, -0.233, 14.148], [-4.546, 2.527, 15.197], [-1.392, -1.085, 15.2], [-6.1, -2.013, 15.272], [-1.916, 1.614, 16.062], [-3.493, -2.923, 16.099], [-6.632, 0.732, 16.072], [-5.595, -4.732, 16.959], [-2.436, 4.352, 16.988], [-4.011, -0.196, 16.978], [-4.534, 2.529, 17.896], [-6.112, -2.009, 17.94], [-1.388, -1.091, 17.93], [-1.918, 1.624, 18.815], [-3.49, -2.92, 18.821], [-6.631, 0.723, 18.819], [-5.581, -4.73, 19.763], [-2.446, 4.349, 19.751], [-4.0, -0.186, 19.752], [-4.526, 2.529, 20.651], [-6.114, -2.002, 20.654], [-1.391, -1.093, 20.657], [-1.898, 1.612, 21.615], [-3.47, -2.907, 21.603], [-6.644, 0.748, 21.569]]}, "structure_relaxed_in_r2scan": {"lattice_angstrom": [[-1.573, 8.172, 0.0], [-6.291, -5.448, 0.0], [0.498, 5.492, 38.126]], "species": ["Os", "Os", "Os", "Zr", "Zr", "Zr", "Os", "Os", "Os", "N", "Zr", "Zr", "Zr", "Zr", "N", "N", "N", "N", "N", "N", "N", "Ga", "Ga", "Ga", "Ga", "Ga", "Ga", "Ga", "N", "N", "N", "N", "N", "N", "N", "Al", "Al", "Al", "Al", "Al", "Al", "Al", "N", "N", "N", "N", "N", "N", "N", "Ga", "Ga", "Ga", "Ga", "Ga", "Ga", "Ga", "N", "N", "N", "N", "N", "N", "N", "Al", "Al", "Al", "Al", "Al", "Al", "Al", "N", "N", "N", "N", "N", "N", "N", "Ga", "Ga", "Ga", "Ga", "Ga", "Ga", "Ga", "N", "N", "N", "N", "N", "N", "N", "Al", "Al", "Al", "Al", "Al", "Al", "Al", "N", "N", "N", "N", "N", "N", "N", "Ga", "Ga", "Ga", "Ga", "Ga", "Ga", "Ga", "Al", "N", "N", "N", "N", "N", "N", "N", "Al", "Al", "Al", "Al", "Al", "Al", "Ga", "N", "N", "N", "N", "N", "N", "Ga", "Ga", "N", "Zr", "Ga", "Ga", "Zr", "Zr", "Ga", "Ga", "Os", "Os", "Os", "Zr", "Zr", "Zr", "Os", "Os", "Os", "Zr", "Zr", "Zr", "Os", "Os", "Os", "Zr", "Zr", "Zr", "Os", "Os", "Os", "Zr", "Zr", "Zr", "Os", "Os", "Os", "Zr", "Zr", "Zr"], "cartesian_positions_angstrom": [[-2.896, -1.122, -15.657], [-6.024, 2.567, -15.683], [-1.274, 3.416, -15.69], [-1.843, 6.179, -14.717], [-4.928, -2.937, -14.628], [-3.376, 1.624, -14.771], [-7.162, -4.762, -13.914], [-3.82, 4.322, -13.949], [-5.77, -0.302, -13.903], [-4.388, 0.901, -13.017], [-3.064, -0.676, -12.7], [-5.393, 2.682, -12.644], [-7.636, -2.257, -12.864], [-1.61, 6.326, -11.722], [-4.705, -2.708, -10.541], [-3.139, -0.053, -10.555], [-4.745, 2.744, -10.546], [-1.562, 2.741, -10.639], [-6.384, 0.039, -10.463], [-1.546, 8.073, -10.492], [-3.08, 5.513, -10.466], [-3.14, 1.805, -10.012], [-4.719, 4.59, -9.945], [-4.77, -0.924, -9.932], [-6.259, -3.65, -10.014], [-6.217, 1.846, -9.7], [-1.637, -0.846, -9.7], [-1.58, 4.426, -9.726], [-3.141, 1.816, -7.96], [-4.733, -0.894, -7.915], [-4.701, 4.545, -7.923], [-6.295, -3.647, -7.95], [-6.279, 1.822, -7.805], [-1.579, -0.897, -7.806], [-1.579, 4.521, -7.826], [-4.68, 2.745, -7.321], [-4.722, -2.726, -7.382], [-3.181, 0.021, -7.318], [-1.566, 2.679, -7.325], [-6.281, -0.013, -7.288], [-3.162, 5.44, -7.29], [-7.86, 2.751, -7.29], [-4.719, -2.725, -5.454], [-6.294, -0.003, -5.403], [-3.155, 0.006, -5.422], [-4.704, 2.728, -5.424], [0.003, 0.004, -5.404], [-1.574, 2.712, -5.426], [-3.148, 5.449, -5.405], [-6.283, -3.626, -4.762], [-1.576, 4.531, -4.76], [-4.719, -0.917, -4.764], [-6.283, 1.819, -4.762], [-1.577, -0.902, -4.762], [-3.144, 1.816, -4.754], [-4.727, 4.544, -4.764], [-6.291, -3.632, -2.798], [-1.573, 4.54, -2.798], [-4.718, -0.908, -2.798], [-6.291, 1.816, -2.798], [-1.573, -0.908, -2.798], [-3.145, 1.816, -2.798], [-4.718, 4.54, -2.798], [-4.718, -2.724, -2.226], [-6.291, 0.0, -2.226], [-3.145, 0.0, -2.226], [-4.718, 2.724, -2.226], [0.0, 0.0, -2.226], [-1.573, 2.724, -2.226], [-3.145, 5.448, -2.226], [-4.718, -2.724, -0.334], [-6.291, 0.0, -0.334], [-3.145, 0.0, -0.334], [-4.718, 2.724, -0.334], [0.0, 0.0, -0.334], [-1.573, 2.724, -0.334], [-3.145, 5.448, -0.334], [-6.291, -3.632, 0.334], [-1.573, 4.54, 0.334], [-4.718, -0.908, 0.334], [-6.291, 1.816, 0.334], [-1.573, -0.908, 0.334], [-3.145, 1.816, 0.334], [-4.718, 4.54, 0.334], [-6.291, -3.632, 2.3], [-1.573, 4.54, 2.3], [-4.718, -0.908, 2.3], [-6.291, 1.816, 2.3], [-1.573, -0.908, 2.3], [-3.145, 1.816, 2.3], [-4.718, 4.54, 2.3], [-4.718, -2.724, 2.872], [-6.291, 0.0, 2.872], [-3.145, 0.0, 2.872], [-4.718, 2.724, 2.872], [0.0, 0.0, 2.872], [-1.573, 2.724, 2.872], [-3.145, 5.448, 2.872], [-4.714, -2.725, 4.765], [-6.286, 0.008, 4.767], [-3.146, 0.007, 4.774], [-4.722, 2.724, 4.763], [0.015, -0.006, 4.767], [-1.578, 2.721, 4.764], [-3.159, 5.443, 4.769], [-6.289, -3.634, 5.412], [-1.571, 4.544, 5.404], [-4.721, -0.912, 5.424], [-6.275, 1.82, 5.456], [-1.563, -0.906, 5.412], [-3.16, 1.83, 5.438], [-4.73, 4.523, 5.447], [-4.715, 2.718, 8.127], [-4.72, -0.909, 7.392], [-4.741, 4.508, 7.423], [-3.166, 1.839, 7.41], [-6.287, -3.63, 7.361], [-1.553, -0.906, 7.37], [-1.578, 4.544, 7.35], [-6.262, 1.819, 7.437], [-6.31, -0.006, 7.952], [0.026, 0.019, 7.96], [-3.133, 0.01, 7.899], [-4.733, -2.728, 7.973], [-3.161, 5.434, 7.909], [-1.563, 2.729, 7.912], [-6.468, 1.73, 10.784], [-3.079, 0.014, 9.765], [-6.374, -0.035, 9.844], [0.055, 0.045, 9.841], [-4.774, -2.703, 9.867], [-3.222, 5.426, 9.765], [-1.518, 2.732, 9.768], [-1.514, -0.916, 10.436], [-6.333, -3.65, 10.708], [-4.682, 2.686, 10.17], [-1.724, 4.496, 10.83], [-2.863, 1.699, 10.671], [-4.796, 4.7, 10.742], [-4.675, -0.82, 10.765], [-4.543, 2.62, 12.526], [-1.398, -1.181, 12.756], [-6.081, -2.006, 12.865], [-1.923, 1.844, 13.147], [-3.498, -2.942, 13.301], [-6.463, 0.719, 13.242], [-2.36, 4.402, 14.172], [-5.595, -4.681, 14.1], [-3.962, -0.191, 14.117], [-4.485, 2.573, 15.168], [-1.333, -1.046, 15.178], [-6.049, -1.971, 15.263], [-1.869, 1.649, 16.036], [-3.43, -2.891, 16.069], [-6.571, 0.772, 16.052], [-5.529, -4.694, 16.919], [-2.371, 4.382, 16.95], [-3.954, -0.153, 16.934], [-4.464, 2.56, 17.906], [-6.044, -1.972, 17.932], [-1.323, -1.06, 17.909], [-1.844, 1.653, 18.773], [-3.412, -2.88, 18.794], [-6.557, 0.755, 18.788], [-5.502, -4.698, 19.74], [-2.364, 4.395, 19.752], [-3.936, -0.161, 19.752], [-4.448, 2.568, 20.656], [-6.03, -1.978, 20.638], [-1.298, -1.062, 20.596], [-1.833, 1.661, 21.566], [-3.416, -2.898, 21.605], [-6.548, 0.764, 21.594]]}}], "notes_on_the_results": {"notes": ["in its cell the two crystals have mixed, so the interface isn't abrupt: the barrier there is that of the mixed layer found, and not of the contact's own crystal and face, and the interface energy includes the heat of that reaction, as far as this thin cell and short search let it go", "the search could add or remove atoms at the chemical potentials given, as if from a reservoir, and the interface energy includes what that gained; had the two crystals been their only source, with pure elements left over or the alloy's proportions shifted, the same cells would give 1.55 J/m², or less if those elements reacted in turn"]}, "run_times": ["structure search with the learned potential PET-MAD, 3 runs (163 to 174 atoms): 737 to 781 s each on 16 vCPUs (AMD EPYC).", "r²SCAN relaxation in our DFT code (173 atoms): 615 s on 16 vCPUs (AMD EPYC).", "r²SCAN single point in our DFT code (173 atoms): 824 s on 16 vCPUs (AMD EPYC)."]}